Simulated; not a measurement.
{"formula": "Li2CrO2F", "space_group": "P-3m1", "property": "Bader charges", "method": {"name": "r²SCAN+U (U = 1 eV on Cr), with Bader's analysis of the density", "program": "our DFT code", "known_error": "In our tests on over 100 crystals, our DFT code's and VASP's mean charges of an element differed by 0.01 e in the median, and by about 0.3 e at most, in perchlorates, where our DFT code's match a calculation with all the electrons."}, "notes": ["A Bader charge is not an oxidation state: in a salt it's usually smaller, and in an alloy it also counts how the atoms share the space.", "Our own script averages the atoms' charges, and gives any maximum of the density on a bond between two like atoms of a non-metal or metalloid to those atoms.", "The remaining notes are on the crystal's structure and ground state.", "In our tests on oxides, the gap in r²SCAN with a U missed measured ones by 0.5 eV on average, and was about as often too wide as too narrow.", "r²SCAN+U can choose the wrong magnetic order, or give one to a crystal that really has none."], "caution": "The crystal's structure or ground state is in some doubt; see the notes after the results.", "structure": {"cell": {"a": 2.886, "c": 7.09}, "sites": [["Li", "2d", "1/3", "2/3", 0.3398], ["Cr", "1a", 0, 0, 0], ["O", "2d", "1/3", "2/3", 0.8456], ["F", "1b", 0, 0, 0.5]], "relaxed_in": "r²SCAN+U (U = 1 eV on Cr)", "starting_structure": "a calculated one, made by putting other elements into a structure from the Materials Project or the Crystallography Open Database and relaxing it with the learned potential PET-OMat"}, "values": {"mean_charges_e": {"Li": 0.91, "Cr": 1.81, "O": -1.35, "F": -0.92}, "mean_basin_volumes_Å3": {"Li": 2.9, "Cr": 7.4, "O": 12.1, "F": 13.8}}, "ground_state": {"method": "r²SCAN+U", "program": "our DFT code", "energy_above_hull_meV_per_atom": 2, "magnetic_order": "antiferromagnetic"}, "notes_on_the_results": {"notes": ["The remaining notes are on the crystal's structure and ground state.", "A non-collinear magnetic order, of which none was calculated, is likely to be lower.", "In its magnetic order, a distortion strains the crystal by up to 0.3% and shifts atoms by up to 0.02 Å, which is averaged out in the structure that is given."]}, "run_times": {"this_property": ["Our DFT code, r²SCAN+U single point with Bader charges (24 atoms, 288 k-points, spin-polarised): 29 s on 16 vCPUs (AMD EPYC)."]}}